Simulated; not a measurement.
{"series": "on α-cristobalite SiO₂(101) with 4.9 single silanols per nm²: first MCl₃ binds at O–H and loses Cl as HCl; and in this step H₂O replaces the grafted group's Cl with OH, releasing HCl, helped by one H₂O from the gas, which passes the proton on", "what_changes": "the central atom M", "about": "These values are gathered from the members' own records, and the series may have further members that aren't given here. A pair of members is compared in the methods that have both. The methods disagree on it if two put it in opposite orders, each by more than any stated margin, and it's otherwise too close to tell if one is within that margin. Signs are counted likewise. A percentage is null where the mean size is within the margin. Agreement between methods doesn't show that they're right.", "quantities": [{"quantity": "the barrier from the lowest earlier minimum on the surface to the saddle, in eV", "methods_and_checks": ["Plane-wave PAW DFT on slabs in the DFT code, with no zero-point terms. A learned potential proposed the structures, r²SCAN+rVV10 converged them, and any other method is a single point on those. This sort of step missed our check against measurements. Against 4 measured apparent activation energies, of silanes with silica's OH and of water with Al–CH₃, with zero-point terms added, r²SCAN+rVV10 was off by 0.27 eV on average (31% of their mean size), and too low in 2. On the same structures the error was 0.26 eV (30%) in HSE06-D3(BJ), 0.28 eV (33%) in rev-vdW-DF2, 0.48 eV (56%) in RPBE. Of 5 differences over 0.3 eV between those cases, r²SCAN+rVV10 had the right sign in 3, and was off by 0.45 eV (55%) on average. One reference was measured in supercritical CO₂, and one is our slope through two measured rates. No barrier of a metal precursor, or on a nitride, was checked. As a rough test of energies, one molecule's ligand exchanges in r²SCAN+rVV10 released this share of a whole cycle's measured heat, which includes the film's condensation: 72% for Al₂O₃. RPBE has no dispersion term, so can put a state that dispersion binds, as it does a large adsorbed molecule, far too high. The methods' agreement is therefore also counted without it. A value “on a cluster” is a hybrid's on the slab, corrected to the named method on a cluster that is cut from it, and so isn't independent of that hybrid's."], "members": [{"member": "Al", "note": "Only a part of the step has a saddle."}, {"member": "B", "r²SCAN+rVV10": 0.28, "CCSD(T) on a cluster": 0.37, "HSE06-D3(BJ)": 0.3, "rev-vdW-DF2": 0.26, "RPBE": 0.2, "ωB97M-V": 0.33}, {"member": "Sb", "note": "Its own record lists a doubt. Its saddle is very loose, or another motion's.", "r²SCAN+rVV10": 0.64, "CCSD(T) on a cluster": 0.84, "HSE06-D3(BJ)": 0.71, "rev-vdW-DF2": 0.64, "RPBE": 0.76, "ωB97M-V": 0.73}], "agreement": {"margin": 0.03, "all methods but CCSD(T) on a cluster and RPBE": {"on_each_member's_sign": {"agree": 2, "disagree": 0}, "on_each_pair's_order": {"agree": 1, "disagree": 0}}, "all methods": {"on_each_member's_sign": {"agree": 2, "disagree": 0}, "on_each_pair's_order": {"agree": 1, "disagree": 0}}, "HSE06-D3(BJ) against r²SCAN+rVV10": {"on_each_member's_sign": {"agree": 2, "disagree": 0}, "on_each_pair's_order": {"agree": 1, "disagree": 0}, "mean_difference": 0.045, "mean_absolute_difference_as_percent_of_the_mean_size": 9.8, "mean_absolute_difference_in_changes_between_members_as_percent_of_their_mean_size": 13.9}, "rev-vdW-DF2 against r²SCAN+rVV10": {"on_each_member's_sign": {"agree": 2, "disagree": 0}, "on_each_pair's_order": {"agree": 1, "disagree": 0}, "mean_difference": -0.01, "mean_absolute_difference_as_percent_of_the_mean_size": 2.2, "mean_absolute_difference_in_changes_between_members_as_percent_of_their_mean_size": 5.6}, "ωB97M-V against r²SCAN+rVV10": {"on_each_member's_sign": {"agree": 2, "disagree": 0}, "on_each_pair's_order": {"agree": 1, "disagree": 0}, "mean_difference": 0.07, "mean_absolute_difference_as_percent_of_the_mean_size": 15.2, "mean_absolute_difference_in_changes_between_members_as_percent_of_their_mean_size": 11.1}, "CCSD(T) on a cluster against r²SCAN+rVV10": {"on_each_member's_sign": {"agree": 2, "disagree": 0}, "on_each_pair's_order": {"agree": 1, "disagree": 0}, "mean_difference": 0.145, "mean_absolute_difference_as_percent_of_the_mean_size": 31.5, "mean_absolute_difference_in_changes_between_members_as_percent_of_their_mean_size": 30.6}, "RPBE against r²SCAN+rVV10": {"on_each_member's_sign": {"agree": 2, "disagree": 0}, "on_each_pair's_order": {"agree": 1, "disagree": 0}, "mean_difference": 0.02, "mean_absolute_difference_as_percent_of_the_mean_size": 21.7, "mean_absolute_difference_in_changes_between_members_as_percent_of_their_mean_size": 55.6}}}, {"quantity": "the largest rise on the whole way from the reactants to the products, any desorption included, in eV", "methods_and_checks": ["Plane-wave PAW DFT on slabs in the DFT code, with no zero-point terms. A learned potential proposed the structures, r²SCAN+rVV10 converged them, and any other method is a single point on those. This sort of step missed our check against measurements. Against 4 measured apparent activation energies, of silanes with silica's OH and of water with Al–CH₃, with zero-point terms added, r²SCAN+rVV10 was off by 0.27 eV on average (31% of their mean size), and too low in 2. On the same structures the error was 0.26 eV (30%) in HSE06-D3(BJ), 0.28 eV (33%) in rev-vdW-DF2, 0.48 eV (56%) in RPBE. Of 5 differences over 0.3 eV between those cases, r²SCAN+rVV10 had the right sign in 3, and was off by 0.45 eV (55%) on average. One reference was measured in supercritical CO₂, and one is our slope through two measured rates. No barrier of a metal precursor, or on a nitride, was checked. As a rough test of energies, one molecule's ligand exchanges in r²SCAN+rVV10 released this share of a whole cycle's measured heat, which includes the film's condensation: 72% for Al₂O₃. RPBE has no dispersion term, so can put a state that dispersion binds, as it does a large adsorbed molecule, far too high. The methods' agreement is therefore also counted without it. A value “on a cluster” is a hybrid's on the slab, corrected to the named method on a cluster that is cut from it, and so isn't independent of that hybrid's."], "members": [{"member": "Al", "note": "Its own record lists a doubt.", "r²SCAN+rVV10": 1.78, "CCSD(T) on a cluster": 1.59, "HSE06-D3(BJ)": 1.82, "rev-vdW-DF2": 1.64, "RPBE": 1.72, "ωB97M-V": 1.64}, {"member": "B", "r²SCAN+rVV10": 1.23, "CCSD(T) on a cluster": 1.0, "HSE06-D3(BJ)": 1.19, "rev-vdW-DF2": 1.1, "RPBE": 0.37, "ωB97M-V": 1.08}, {"member": "Sb", "note": "Its own record lists a doubt.", "r²SCAN+rVV10": 1.85, "CCSD(T) on a cluster": 1.68, "HSE06-D3(BJ)": 1.88, "rev-vdW-DF2": 1.77, "RPBE": 1.16, "ωB97M-V": 1.7}], "agreement": {"margin": 0.03, "all methods but CCSD(T) on a cluster and RPBE": {"on_each_member's_sign": {"agree": 3, "disagree": 0}, "on_each_pair's_order": {"agree": 3, "disagree": 0}}, "all methods": {"on_each_member's_sign": {"agree": 3, "disagree": 0}, "on_each_pair's_order": {"agree": 2, "disagree": 1}}, "HSE06-D3(BJ) against r²SCAN+rVV10": {"on_each_member's_sign": {"agree": 3, "disagree": 0}, "on_each_pair's_order": {"agree": 3, "disagree": 0}, "mean_difference": 0.01, "mean_absolute_difference_as_percent_of_the_mean_size": 2.3, "mean_absolute_difference_in_changes_between_members_as_percent_of_their_mean_size": 12.9}, "rev-vdW-DF2 against r²SCAN+rVV10": {"on_each_member's_sign": {"agree": 3, "disagree": 0}, "on_each_pair's_order": {"agree": 3, "disagree": 0}, "mean_difference": -0.117, "mean_absolute_difference_as_percent_of_the_mean_size": 7.2, "mean_absolute_difference_in_changes_between_members_as_percent_of_their_mean_size": 9.7}, "ωB97M-V against r²SCAN+rVV10": {"on_each_member's_sign": {"agree": 3, "disagree": 0}, "on_each_pair's_order": {"agree": 3, "disagree": 0}, "mean_difference": -0.147, "mean_absolute_difference_as_percent_of_the_mean_size": 9.1, "mean_absolute_difference_in_changes_between_members_as_percent_of_their_mean_size": 1.6}, "CCSD(T) on a cluster against r²SCAN+rVV10": {"on_each_member's_sign": {"agree": 3, "disagree": 0}, "on_each_pair's_order": {"agree": 3, "disagree": 0}, "mean_difference": -0.197, "mean_absolute_difference_as_percent_of_the_mean_size": 12.1, "mean_absolute_difference_in_changes_between_members_as_percent_of_their_mean_size": 9.7}, "RPBE against r²SCAN+rVV10": {"on_each_member's_sign": {"agree": 3, "disagree": 0}, "on_each_pair's_order": {"agree": 2, "disagree": 1}, "mean_difference": -0.537, "mean_absolute_difference_as_percent_of_the_mean_size": 33.1, "mean_absolute_difference_in_changes_between_members_as_percent_of_their_mean_size": 129.0}}}, {"quantity": "the saddle's energy from the gas, in eV", "methods_and_checks": ["Plane-wave PAW DFT on slabs in the DFT code, with no zero-point terms. A learned potential proposed the structures, r²SCAN+rVV10 converged them, and any other method is a single point on those. This sort of step missed our check against measurements. Against 4 measured apparent activation energies, of silanes with silica's OH and of water with Al–CH₃, with zero-point terms added, r²SCAN+rVV10 was off by 0.27 eV on average (31% of their mean size), and too low in 2. On the same structures the error was 0.26 eV (30%) in HSE06-D3(BJ), 0.28 eV (33%) in rev-vdW-DF2, 0.48 eV (56%) in RPBE. Of 5 differences over 0.3 eV between those cases, r²SCAN+rVV10 had the right sign in 3, and was off by 0.45 eV (55%) on average. One reference was measured in supercritical CO₂, and one is our slope through two measured rates. No barrier of a metal precursor, or on a nitride, was checked. As a rough test of energies, one molecule's ligand exchanges in r²SCAN+rVV10 released this share of a whole cycle's measured heat, which includes the film's condensation: 72% for Al₂O₃. RPBE has no dispersion term, so can put a state that dispersion binds, as it does a large adsorbed molecule, far too high. The methods' agreement is therefore also counted without it. A value “on a cluster” is a hybrid's on the slab, corrected to the named method on a cluster that is cut from it, and so isn't independent of that hybrid's."], "members": [{"member": "Al", "note": "Only a part of the step has a saddle."}, {"member": "B", "r²SCAN+rVV10": -1.47, "CCSD(T) on a cluster": -1.14, "HSE06-D3(BJ)": -1.36, "rev-vdW-DF2": -1.31, "RPBE": -0.57, "ωB97M-V": -1.26}, {"member": "Sb", "note": "Its own record lists a doubt. Its saddle is very loose, or another motion's.", "r²SCAN+rVV10": -0.67, "CCSD(T) on a cluster": -0.3, "HSE06-D3(BJ)": -0.54, "rev-vdW-DF2": -0.58, "RPBE": 0.11, "ωB97M-V": -0.43}], "agreement": {"margin": 0.03, "all methods but CCSD(T) on a cluster and RPBE": {"on_each_member's_sign": {"agree": 2, "disagree": 0}, "on_each_pair's_order": {"agree": 1, "disagree": 0}}, "all methods": {"on_each_member's_sign": {"agree": 1, "disagree": 1}, "on_each_pair's_order": {"agree": 1, "disagree": 0}}, "HSE06-D3(BJ) against r²SCAN+rVV10": {"on_each_member's_sign": {"agree": 2, "disagree": 0}, "on_each_pair's_order": {"agree": 1, "disagree": 0}, "mean_difference": 0.12, "mean_absolute_difference_as_percent_of_the_mean_size": 11.2, "mean_absolute_difference_in_changes_between_members_as_percent_of_their_mean_size": 2.5}, "rev-vdW-DF2 against r²SCAN+rVV10": {"on_each_member's_sign": {"agree": 2, "disagree": 0}, "on_each_pair's_order": {"agree": 1, "disagree": 0}, "mean_difference": 0.125, "mean_absolute_difference_as_percent_of_the_mean_size": 11.7, "mean_absolute_difference_in_changes_between_members_as_percent_of_their_mean_size": 8.7}, "ωB97M-V against r²SCAN+rVV10": {"on_each_member's_sign": {"agree": 2, "disagree": 0}, "on_each_pair's_order": {"agree": 1, "disagree": 0}, "mean_difference": 0.225, "mean_absolute_difference_as_percent_of_the_mean_size": 21.0, "mean_absolute_difference_in_changes_between_members_as_percent_of_their_mean_size": 3.8}, "CCSD(T) on a cluster against r²SCAN+rVV10": {"on_each_member's_sign": {"agree": 2, "disagree": 0}, "on_each_pair's_order": {"agree": 1, "disagree": 0}, "mean_difference": 0.35, "mean_absolute_difference_as_percent_of_the_mean_size": 32.7, "mean_absolute_difference_in_changes_between_members_as_percent_of_their_mean_size": 5.0}, "RPBE against r²SCAN+rVV10": {"on_each_member's_sign": {"agree": 1, "disagree": 1}, "on_each_pair's_order": {"agree": 1, "disagree": 0}, "mean_difference": 0.84, "mean_absolute_difference_as_percent_of_the_mean_size": 78.5, "mean_absolute_difference_in_changes_between_members_as_percent_of_their_mean_size": 15.0}}}, {"quantity": "the adsorption energy, in eV", "methods_and_checks": ["Plane-wave PAW DFT on slabs in the DFT code, with no zero-point terms. A learned potential proposed the structures, r²SCAN+rVV10 converged them, and any other method is a single point on those. This sort of step missed our check against measurements. Against 4 measured apparent activation energies, of silanes with silica's OH and of water with Al–CH₃, with zero-point terms added, r²SCAN+rVV10 was off by 0.27 eV on average (31% of their mean size), and too low in 2. On the same structures the error was 0.26 eV (30%) in HSE06-D3(BJ), 0.28 eV (33%) in rev-vdW-DF2, 0.48 eV (56%) in RPBE. Of 5 differences over 0.3 eV between those cases, r²SCAN+rVV10 had the right sign in 3, and was off by 0.45 eV (55%) on average. One reference was measured in supercritical CO₂, and one is our slope through two measured rates. No barrier of a metal precursor, or on a nitride, was checked. As a rough test of energies, one molecule's ligand exchanges in r²SCAN+rVV10 released this share of a whole cycle's measured heat, which includes the film's condensation: 72% for Al₂O₃. RPBE has no dispersion term, so can put a state that dispersion binds, as it does a large adsorbed molecule, far too high. The methods' agreement is therefore also counted without it. A value “on a cluster” is a hybrid's on the slab, corrected to the named method on a cluster that is cut from it, and so isn't independent of that hybrid's."], "members": [{"member": "Al", "note": "Its own record lists a doubt. In its adsorbed state a bond of the surface's own has already changed.", "r²SCAN+rVV10": -1.65, "CCSD(T) on a cluster": -1.48, "HSE06-D3(BJ)": -1.63, "rev-vdW-DF2": -1.54, "RPBE": -1.17, "ωB97M-V": -1.51}, {"member": "B", "r²SCAN+rVV10": -1.75, "CCSD(T) on a cluster": -1.52, "HSE06-D3(BJ)": -1.66, "rev-vdW-DF2": -1.57, "RPBE": -0.78, "ωB97M-V": -1.59}, {"member": "Sb", "note": "Its own record lists a doubt.", "r²SCAN+rVV10": -1.31, "CCSD(T) on a cluster": -1.15, "HSE06-D3(BJ)": -1.25, "rev-vdW-DF2": -1.21, "RPBE": -0.65, "ωB97M-V": -1.16}], "agreement": {"margin": 0.03, "all methods but CCSD(T) on a cluster and RPBE": {"on_each_member's_sign": {"agree": 3, "disagree": 0}, "on_each_pair's_order": {"agree": 2, "disagree": 0, "too_close_to_tell": 1}}, "all methods": {"on_each_member's_sign": {"agree": 3, "disagree": 0}, "on_each_pair's_order": {"agree": 2, "disagree": 1}}, "HSE06-D3(BJ) against r²SCAN+rVV10": {"on_each_member's_sign": {"agree": 3, "disagree": 0}, "on_each_pair's_order": {"agree": 2, "disagree": 0, "too_close_to_tell": 1}, "mean_difference": 0.0567, "mean_absolute_difference_as_percent_of_the_mean_size": 3.6, "mean_absolute_difference_in_changes_between_members_as_percent_of_their_mean_size": 15.9}, "rev-vdW-DF2 against r²SCAN+rVV10": {"on_each_member's_sign": {"agree": 3, "disagree": 0}, "on_each_pair's_order": {"agree": 2, "disagree": 0, "too_close_to_tell": 1}, "mean_difference": 0.13, "mean_absolute_difference_as_percent_of_the_mean_size": 8.3, "mean_absolute_difference_in_changes_between_members_as_percent_of_their_mean_size": 18.2}, "ωB97M-V against r²SCAN+rVV10": {"on_each_member's_sign": {"agree": 3, "disagree": 0}, "on_each_pair's_order": {"agree": 3, "disagree": 0}, "mean_difference": 0.15, "mean_absolute_difference_as_percent_of_the_mean_size": 9.6, "mean_absolute_difference_in_changes_between_members_as_percent_of_their_mean_size": 4.5}, "CCSD(T) on a cluster against r²SCAN+rVV10": {"on_each_member's_sign": {"agree": 3, "disagree": 0}, "on_each_pair's_order": {"agree": 3, "disagree": 0}, "mean_difference": 0.187, "mean_absolute_difference_as_percent_of_the_mean_size": 11.9, "mean_absolute_difference_in_changes_between_members_as_percent_of_their_mean_size": 15.9}, "RPBE against r²SCAN+rVV10": {"on_each_member's_sign": {"agree": 3, "disagree": 0}, "on_each_pair's_order": {"agree": 2, "disagree": 1}, "mean_difference": 0.703, "mean_absolute_difference_as_percent_of_the_mean_size": 44.8, "mean_absolute_difference_in_changes_between_members_as_percent_of_their_mean_size": 111.4}}}, {"quantity": "the reaction energy, in eV", "methods_and_checks": ["Plane-wave PAW DFT on slabs in the DFT code, with no zero-point terms. A learned potential proposed the structures, r²SCAN+rVV10 converged them, and any other method is a single point on those. This sort of step missed our check against measurements. Against 4 measured apparent activation energies, of silanes with silica's OH and of water with Al–CH₃, with zero-point terms added, r²SCAN+rVV10 was off by 0.27 eV on average (31% of their mean size), and too low in 2. On the same structures the error was 0.26 eV (30%) in HSE06-D3(BJ), 0.28 eV (33%) in rev-vdW-DF2, 0.48 eV (56%) in RPBE. Of 5 differences over 0.3 eV between those cases, r²SCAN+rVV10 had the right sign in 3, and was off by 0.45 eV (55%) on average. One reference was measured in supercritical CO₂, and one is our slope through two measured rates. No barrier of a metal precursor, or on a nitride, was checked. As a rough test of energies, one molecule's ligand exchanges in r²SCAN+rVV10 released this share of a whole cycle's measured heat, which includes the film's condensation: 72% for Al₂O₃. RPBE has no dispersion term, so can put a state that dispersion binds, as it does a large adsorbed molecule, far too high. The methods' agreement is therefore also counted without it. A value “on a cluster” is a hybrid's on the slab, corrected to the named method on a cluster that is cut from it, and so isn't independent of that hybrid's."], "members": [{"member": "Al", "note": "Its own record lists a doubt.", "r²SCAN+rVV10": 0.12, "CCSD(T) on a cluster": 0.11, "HSE06-D3(BJ)": 0.19, "rev-vdW-DF2": 0.1, "RPBE": 0.09, "ωB97M-V": 0.13}, {"member": "B", "r²SCAN+rVV10": -0.66, "HSE06-D3(BJ)": -0.61, "rev-vdW-DF2": -0.61, "RPBE": -0.52, "ωB97M-V": -0.65}, {"member": "Sb", "note": "Its own record lists a doubt.", "r²SCAN+rVV10": 0.31, "HSE06-D3(BJ)": 0.41, "rev-vdW-DF2": 0.32, "RPBE": 0.34, "ωB97M-V": 0.34}], "agreement": {"margin": 0.03, "all methods but CCSD(T) on a cluster and RPBE": {"on_each_member's_sign": {"agree": 3, "disagree": 0}, "on_each_pair's_order": {"agree": 3, "disagree": 0}}, "all methods": {"on_each_member's_sign": {"agree": 3, "disagree": 0}, "on_each_pair's_order": {"agree": 3, "disagree": 0}}, "HSE06-D3(BJ) against r²SCAN+rVV10": {"on_each_member's_sign": {"agree": 3, "disagree": 0}, "on_each_pair's_order": {"agree": 3, "disagree": 0}, "mean_difference": 0.0733, "mean_absolute_difference_as_percent_of_the_mean_size": 20.2, "mean_absolute_difference_in_changes_between_members_as_percent_of_their_mean_size": 5.2}, "rev-vdW-DF2 against r²SCAN+rVV10": {"on_each_member's_sign": {"agree": 3, "disagree": 0}, "on_each_pair's_order": {"agree": 3, "disagree": 0}, "mean_difference": 0.0133, "mean_absolute_difference_as_percent_of_the_mean_size": 7.3, "mean_absolute_difference_in_changes_between_members_as_percent_of_their_mean_size": 7.2}, "ωB97M-V against r²SCAN+rVV10": {"on_each_member's_sign": {"agree": 3, "disagree": 0}, "on_each_pair's_order": {"agree": 3, "disagree": 0}, "mean_difference": 0.0167, "mean_absolute_difference_as_percent_of_the_mean_size": 4.6, "mean_absolute_difference_in_changes_between_members_as_percent_of_their_mean_size": 2.1}, "RPBE against r²SCAN+rVV10": {"on_each_member's_sign": {"agree": 3, "disagree": 0}, "on_each_pair's_order": {"agree": 3, "disagree": 0}, "mean_difference": 0.0467, "mean_absolute_difference_as_percent_of_the_mean_size": 18.3, "mean_absolute_difference_in_changes_between_members_as_percent_of_their_mean_size": 17.5}}}]}